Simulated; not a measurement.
{"formula": "Ca2TiTaO6", "space_group": "C2/m", "property": "relaxed structure and formation energy", "method": {"name": "r²SCAN+U (U = 1.4 eV on Ti)", "program": "dft", "known_error": "On oxides and halides with a U in our tests, it missed measured formation enthalpies by 0.03 eV per atom and volumes by 1% on average. Its competing phases and elements may have used one too. Put on one zero, their energies agreed within 0.13 meV per atom in nine of ten, but about one magnetic run in fifty ended in another state."}, "notes": ["A learned potential took the relaxation's first steps, and DFT finished it. No distortion of lower symmetry was looked for, except any that an order of spins or orbitals brings, so the crystal may be unstable against one.", "The values with spin–orbit coupling rest on a further run, with no atom moved and the spins started along c. All the others leave it out.", "The hull is built from a list of measured and predicted phases of these elements, in the same method. Most of those were relaxed by a learned potential and then loosely by DFT, which in a few left the potential's cell as it was.", "The energies of the metals with a U, and of O₂, F₂ and Cl₂, each have a shift that is fitted to measured formation enthalpies.", "A label such as O1 counts that element's sites, in the structure's order.", "The formation energy is relative to fcc Ca, Ti's fitted energy, bcc Ta and O₂'s fitted energy.", "Its gap is called direct or indirect in the zone of the magnetic cell, which is twice as large as the crystal's primitive cell and folds its bands.", "In our tests on six oxides and oxyhalides of Ti or V with one d electron, the gap in r²SCAN with a U was 0.1 to 0.7 eV too narrow in three, but about 0.8 too wide in the three whose measured gaps are only 0.1 to 0.2 eV.", "r²SCAN+U can choose the wrong magnetic order, or give one to a crystal that really has none.", "A U can give moments to a compound with one d electron that really has none, as it does the metal SrVO₃, and VO₂, whose ions really pair."], "caution": "Some of these results are doubtful; see the notes after them.", "values": {"formation_energy_eV_per_atom": -3.384, "energy_above_hull_meV_per_atom": 8, "band_gap_eV": 0.82, "gap_is_direct": false, "least_direct_gap_eV": 1.06, "density_g_per_cm3": 5.62, "volume_Å3_per_atom": 11.97, "magnetic_order": "antiferromagnetic", "kind_of_order_is_decided_in_this_method": true, "net_moment_μB_per_formula_unit": 0.0, "formation_energy_with_spin_orbit_eV_per_atom": -3.383, "band_gap_with_spin_orbit_eV": 0.81, "dimensions_of_bonding": 3, "is_polar": false, "nearest_neighbours_Å": {"Ta–O": 1.98, "Ti–O": 2.0, "Ca–O": 2.34}, "neighbours": {"Ca": "7 O (5 at 2.34 to 2.42 and 2 at 2.87 Å) [4 more O at 3.10 to 3.13 Å]", "Ti": "6 O (2 at 2.00 and 4 at 2.06 Å) [TiO₆ octahedron]", "Ta": "6 O (4 at 1.98 and 2 at 2.00 Å) [TaO₆ octahedron]", "O1": "1 Ta at 2.00 Å, 1 Ti at 2.00 Å (Ta–O–Ti 148°) and 3 Ca (1 at 2.34 and 2 at 2.87 Å)", "O2": "1 Ta at 1.98 Å, 1 Ti at 2.06 Å (Ta–O–Ti 156°) and 2 Ca at 2.41 and 2.42 Å"}, "shortest_distances_of_other_pairs_Å": {"Ca–Ta": 3.29, "Ca–Ti": 3.3, "Ca–Ca": 3.8, "Ti–Ta": 3.85}, "lowest_mixture_of_other_formulas": [{"formula": "Ca4Ta2O9", "space_group": "P2_1/c", "share_of_atoms": 0.375, "formation_energy_eV_per_atom": -3.431, "structure_is_from": "the Materials Project"}, {"formula": "CaTi2O4", "space_group": "Cmcm", "share_of_atoms": 0.35, "formation_energy_eV_per_atom": -3.281, "structure_is_from": "the Materials Project"}, {"formula": "Ca2Ta2O7", "space_group": "P2_1", "share_of_atoms": 0.275, "formation_energy_eV_per_atom": -3.422, "structure_is_by_analogy": true}], "energy_above_that_mixture_meV_per_atom": -8}, "structure": {"cell": {"a": 9.51, "b": 5.59, "c": 5.57, "beta": 126.03}, "sites": [["Ca", "4i", 0.25, 0, 0.7695], ["Ti", "2a", 0, 0, 0], ["Ta", "2d", 0, 0.5, 0.5], ["O", "4i", 0.2504, 0, 0.3496], ["O", "8j", 0.0551, 0.2539, 0.7984]], "relaxed_in": "r²SCAN+U (U = 1.4 eV on Ti)", "before_relaxation": {"source": "a calculated one from the Alexandria database", "space_group": "C2/m", "cell": {"a": 9.564, "b": 5.59, "c": 5.56, "beta": 125.36}, "sites": [["Ca", "4i", 0.2503, 0, 0.7672], ["Ti", "2a", 0, 0, 0], ["Ta", "2d", 0, 0.5, 0.5], ["O", "4i", 0.2502, 0, 0.3414], ["O", "8j", 0.0498, 0.2497, 0.7999]]}}, "notes_on_the_results": {"notes": ["Through its 7 O, Ca shares edges with 4 Ca, 3 Ti and 3 Ta, and corners with 2 Ca, 1 Ti and 1 Ta. Through its 6 O, Ti shares edges with 6 Ca, and corners with 2 Ca and 6 Ta. Through its 6 O, Ta shares edges with 6 Ca, and corners with 2 Ca and 6 Ti.", "The crystal lies 8 meV per atom above another structure of this formula, one from the Materials Project in space group P2_1/m. That structure has a formation energy of −3.392 eV per atom and 11.9 Å³ per atom, and is listed with 20 atoms in its primitive cell. On its own mesh of k-points, that structure's gap is 0.8 eV in r²SCAN+U (a full calculation may find another magnetic order, and a gap that differs by about 1 eV).", "Occupations of the d shells' natural orbitals, out of 1 for each spin, with U = 1.4 eV on Ti: Ti, majority 0.94, 0.24, 0.20, 0.12 × 2 and minority 0.22, 0.20, 0.11 × 2, 0.09.", "The electrons with a U may settle in several states, and this is the lowest that a search found in this cell."]}, "run_times": {"relaxation_and_ground_state": ["The learned potential PET-MAD, first guess at the structure, which DFT may not use (10 atoms): 10 s on 4 vCPUs (Intel Xeon).", "r²SCAN+U single point, 9 runs: from 9 s (10 atoms, 144 k-points, light settings) to 25 s (20 atoms, 24 k-points, spin-polarised, light settings) on 4 vCPUs (AMD EPYC), summing to 2.6 min.", "r²SCAN+U single point, 8 runs (spin-polarised): from 13 s (20 atoms, 81 k-points, light settings) to 53 s (20 atoms, 192 k-points) on 16 vCPUs (AMD EPYC), summing to 2.6 min.", "r²SCAN+U search for the lowest filling of the orbitals, 2 runs (spin-polarised, light settings): 15 s (20 atoms, 12 k-points) and 50 s (10 atoms, 3×3×3 k-mesh) on 4 vCPUs (AMD EPYC).", "r²SCAN+U relaxation, 4 runs: from 9 s (10 atoms, 144 k-points, 5 steps) to 36 s (20 atoms, 90 k-points, spin-polarised, 5 steps) on 16 vCPUs (AMD EPYC), summing to 76 s.", "r²SCAN+U single point with band energies, 3 runs (20 atoms, spin-polarised): from 14 s (60 k-points, bands at 13 k-points) to 78 s (192 k-points, bands at 274 k-points) on 16 vCPUs (AMD EPYC), summing to 2.2 min.", "r²SCAN+U+SOC single point with band energies (20 atoms, 60 k-points, bands at 13 k-points): 2.9 min on 16 vCPUs (AMD EPYC).", "Together these used 2.7 vCPU-hours."]}}